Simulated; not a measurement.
{"material": "amorphous Hf₇₆La₁₆Si₈ oxynitride with 44% N", "family": "amorphous high-κ oxides", "design": {"base": "Hf", "second": "Si", "second_percent": 8, "third": "La", "third_percent": 16, "fourth": null, "fourth_percent": 0, "nitrogen": 44}, "nominal_atomic_percent": {"Hf": 29.53, "La": 6.22, "N": 26.9, "O": 34.24, "Si": 3.11}, "method": "One cell of this glass, which learned potentials quenched from the melt and DFT then relaxed. One cell's values scatter about the glass's. Springs kept the hot anions from pairing. So fast a quench leaves more disorder than a real glass has, and the composition may really crystallise or unmix. VASP then calculated the cells in r²SCAN+rVV10 at one k-point, without spin. A cell counts as relaxed if no force is over 0.15 eV/Å. A learned potential proposes how the ions follow a strain or a field, and directions in which it slides are pinned. That can leave one cell's modulus a fifth too high. The moduli are Voigt's averages, an upper bound. Neighbours are counted within 1.32 times the cation's usual distance to its three nearest anions, and their means are over the cations. The mean bond length averages each kind of bond's median. The formation energy is from the elements' crystals and molecules, whose runs had their own cutoff and k-meshes, with no correction. The electrons' responses are plain r²SCAN's. The spectrum is of independent electrons on a finer mesh, with the empty bands raised by HSE06's shift. Tauc's line is fitted where α is 30,000 to 200,000 per cm, and no gap is given where it ends well below the cells' lowest transitions. The index is at 633 nm, from ε∞ in a finite field, with that spectrum's dispersion.", "check_against_measurements": {"summary": "Against measurements on dense films and bulk glasses of oxides and oxynitrides, this method's mean error, and its root-mean-square error in a change, were: density 1% low and 5% (45 cases); Young's modulus 18% low and 21% (29 cases); index 1% high and 3% (34 cases); dielectric constant κ 3% low and 37% (76 cases); Tauc gap 13% low and 23% (31 cases, and 1 with no value). Over amorphous materials of all sorts, they were 1% high and 2% for 50 bond lengths, and 1% high and 13% for 53 coordination numbers. No formation energy or thermal conductivity was compared.", "properties": {"density": {"bar": "met", "least_change_taken_as_resolved": "12%"}, "Young's modulus": {"bar": "missed, with an error in a change of 21% (23% among films), against a bar of 11% and 64% for predicting no change", "least_change_taken_as_resolved": "26%"}, "refractive index": {"bar": "missed, with an error in a change of 4.1% among films, against a bar of 3.5% and 19% for predicting no change", "least_change_taken_as_resolved": "7%"}, "dielectric constant κ": {"bar": "missed, with an error in a change of 37% (45% among films), against a bar of 15% and 90% for predicting no change", "least_change_taken_as_resolved": "57%"}, "Tauc gap": {"bar": "missed, with an error in a change of 23%, against a bar of 9% and 39% for predicting no change", "least_change_taken_as_resolved": "26%"}, "mean bond length": {"bar": "missed, with an error in a change of 2.7% among films, against a bar of 2% and 22% for predicting no change", "least_change_taken_as_resolved": "4%"}, "mean coordination number": {"bar": "missed, with an error in a change of 13% (15% among films), against a bar of 10% and 69% for predicting no change", "least_change_taken_as_resolved": "17%"}}}, "atoms_in_the_cell": {"Hf": 29, "La": 6, "N": 26, "O": 34, "Si": 3}, "density_g_per_cm3": 8.589, "youngs_modulus_gpa": 136.126, "mean_coordination": 5.684, "mean_bond_length_angstrom": 2.181, "formation_energy_ev_per_atom": -2.769, "bulk_modulus_gpa": 119.014, "shear_modulus_gpa": 51.982, "failures": [], "structure_from_the_learned_potential": {"cubic_cell_side_angstrom": 11.078, "positions_angstrom": {"Hf": [[0.89, 8.571, 1.294], [6.109, 5.99, 0.428], [9.497, 0.198, 7.004], [4.304, 2.561, 0.342], [5.815, 5.336, 7.875], [8.369, 6.611, 8.845], [10.076, 3.049, 8.32], [2.568, 4.799, 9.018], [2.489, 9.566, 3.513], [4.136, 2.225, 7.051], [7.922, 3.187, 2.57], [1.729, 0.796, 5.669], [6.704, 1.874, 9.035], [0.115, 8.87, 6.291], [10.383, 2.851, 5.163], [8.831, 8.349, 0.52], [2.974, 6.241, 0.657], [5.222, 10.439, 6.665], [3.677, 8.135, 8.958], [7.92, 5.368, 5.16], [7.233, 0.6, 0.888], [5.138, 0.735, 3.427], [2.262, 2.123, 2.896], [2.968, 7.265, 6.033], [10.878, 5.696, 6.595], [4.045, 10.174, 0.172], [10.877, 5.32, 10.254], [0.373, 8.308, 9.258], [7.104, 2.302, 5.963]], "La": [[4.925, 4.612, 3.526], [1.433, 0.668, 9.223], [5.551, 8.328, 2.739], [10.915, 5.813, 3.112], [9.841, 11.04, 3.15], [7.717, 8.473, 5.609]], "N": [[7.09, 9.978, 7.404], [9.641, 9.869, 5.447], [9.925, 7.065, 10.224], [5.492, 10.687, 1.59], [6.896, 3.693, 4.521], [10.936, 10.072, 7.996], [3.056, 0.397, 3.813], [2.819, 2.646, 5.44], [9.186, 1.978, 1.397], [6.248, 2.251, 10.973], [8.391, 1.836, 7.863], [3.395, 4.379, 10.931], [0.62, 4.739, 8.274], [6.693, 5.668, 9.577], [5.472, 1.208, 5.542], [0.618, 9.726, 2.856], [7.345, 6.302, 6.963], [1.605, 6.564, 10.159], [3.04, 9.003, 1.541], [0.634, 4.438, 5.213], [5.158, 9.474, 9.529], [4.284, 2.402, 2.372], [10.841, 2.397, 10.06], [5.911, 3.344, 7.504], [7.159, 7.457, 1.153], [0.042, 1.676, 6.869]], "O": [[5.242, 0.855, 8.223], [1.695, 9.813, 5.497], [4.406, 7.096, 10.583], [4.615, 6.23, 1.943], [6.718, 4.491, 1.708], [4.33, 8.55, 6.968], [3.054, 0.416, 7.135], [9.204, 4.723, 9.159], [0.994, 7.081, 5.483], [1.849, 7.945, 7.704], [8.488, 10.145, 1.427], [7.84, 8.528, 9.576], [10.688, 4.293, 0.938], [10.946, 9.441, 10.87], [10.171, 7.425, 7.583], [2.954, 2.891, 8.541], [9.379, 4.04, 3.69], [10.129, 7.679, 1.887], [7.338, 11.069, 9.936], [8.831, 1.453, 5.159], [3.319, 5.323, 5.441], [0.93, 2.023, 1.422], [2.373, 9.432, 9.825], [9.367, 4.191, 6.462], [0.504, 1.605, 4.088], [3.843, 6.071, 7.965], [3.267, 0.916, 10.868], [6.656, 6.606, 4.223], [2.348, 4.154, 3.305], [9.538, 6.553, 5.013], [7.057, 1.378, 2.865], [3.556, 7.99, 4.308], [5.852, 9.808, 4.705], [1.552, 6.715, 1.984]], "Si": [[2.245, 4.156, 4.972], [10.628, 2.595, 0.677], [6.798, 9.72, 9.103]]}}, "structure_relaxed_by_dft": {"cubic_cell_side_angstrom": 11.062, "positions_angstrom": {"Hf": [[0.882, 8.566, 1.257], [6.1, 5.941, 0.382], [9.45, 0.17, 7.001], [4.264, 2.557, 0.348], [5.794, 5.332, 7.81], [8.369, 6.599, 8.83], [10.046, 3.031, 8.338], [2.583, 4.821, 9.042], [2.523, 9.508, 3.491], [4.093, 2.23, 7.027], [7.92, 3.191, 2.592], [1.695, 0.722, 5.656], [6.67, 1.904, 9.018], [0.088, 8.794, 6.212], [10.367, 2.823, 5.182], [8.824, 8.358, 0.489], [2.997, 6.284, 0.686], [5.185, 10.44, 6.685], [3.65, 8.106, 8.942], [7.958, 5.378, 5.13], [7.204, 0.613, 0.894], [5.129, 0.714, 3.45], [2.255, 2.119, 2.931], [2.981, 7.242, 6.018], [10.875, 5.662, 6.631], [4.047, 10.151, 0.161], [10.888, 5.349, 10.279], [0.37, 8.336, 9.202], [7.08, 2.309, 5.953]], "La": [[4.902, 4.612, 3.496], [1.42, 0.666, 9.236], [5.599, 8.31, 2.708], [10.939, 5.822, 3.152], [9.835, 11.025, 3.126], [7.675, 8.474, 5.62]], "N": [[7.088, 10.013, 7.395], [9.623, 9.874, 5.419], [9.937, 7.09, 10.182], [5.476, 10.659, 1.592], [6.871, 3.721, 4.521], [10.935, 10.043, 7.923], [3.046, 0.368, 3.815], [2.792, 2.585, 5.387], [9.164, 1.956, 1.429], [6.212, 2.261, 10.963], [8.369, 1.852, 7.851], [3.389, 4.395, 10.962], [0.634, 4.756, 8.314], [6.675, 5.642, 9.505], [5.452, 1.209, 5.545], [0.645, 9.704, 2.85], [7.353, 6.295, 6.933], [1.645, 6.594, 10.142], [3.057, 8.921, 1.504], [0.636, 4.408, 5.249], [5.143, 9.458, 9.499], [4.262, 2.396, 2.38], [10.816, 2.356, 10.066], [5.888, 3.328, 7.488], [7.155, 7.421, 1.074], [0.031, 1.672, 6.882]], "O": [[5.202, 0.872, 8.212], [1.724, 9.727, 5.477], [4.436, 7.063, 10.532], [4.653, 6.238, 1.924], [6.726, 4.477, 1.697], [4.321, 8.538, 6.965], [3.027, 0.412, 7.126], [9.229, 4.741, 9.172], [1.022, 7.017, 5.464], [1.831, 7.931, 7.673], [8.433, 10.121, 1.44], [7.845, 8.534, 9.542], [10.653, 4.285, 0.956], [10.913, 9.475, 10.832], [10.142, 7.415, 7.56], [2.982, 2.922, 8.548], [9.366, 4.066, 3.719], [10.118, 7.659, 1.845], [7.307, 0.01, 9.933], [8.808, 1.448, 5.148], [3.352, 5.263, 5.479], [0.921, 2.021, 1.448], [2.354, 9.422, 9.821], [9.362, 4.202, 6.469], [0.484, 1.583, 4.099], [3.828, 6.081, 7.953], [3.232, 0.897, 10.877], [6.71, 6.648, 4.205], [2.32, 4.17, 3.312], [9.555, 6.62, 5.027], [7.011, 1.402, 2.856], [3.585, 7.908, 4.277], [5.803, 9.818, 4.684], [1.542, 6.721, 1.979]], "Si": [[2.245, 4.128, 4.987], [10.599, 2.586, 0.695], [6.784, 9.722, 9.09]]}}, "run_times": ["melt and quench on the learned potential PET-MAD-S 1.6 (with VASP's single points, to correct its pressure), 6 runs (98 to 103 atoms): 5,101 to 5,627 s each on 4 vCPUs (AMD EPYC).", "r²SCAN+rVV10 relaxation in VASP, 6 runs (98 to 103 atoms): 664 to 6,885 s each on 16 vCPUs (AMD EPYC, Intel Xeon).", "r²SCAN response to a field in VASP, 4 runs (98 to 103 atoms): 3,348 to 4,121 s each on 16 vCPUs (AMD EPYC).", "r²SCAN+rVV10 force constants in VASP, 4 runs (98 to 103 atoms): 1,152 to 1,550 s each on 16 vCPUs (AMD EPYC, Intel Xeon).", "r²SCAN+rVV10 elastic constants in VASP, 6 runs (98 to 103 atoms): 1,055 to 4,278 s each on 16 vCPUs (AMD EPYC, Intel Xeon).", "HSE06 levels in VASP, 4 runs (98 to 103 atoms): 306 to 501 s each on 16 vCPUs (AMD EPYC).", "r²SCAN optical spectrum in VASP, 4 runs (98 to 103 atoms): 855 to 1,256 s each on 16 vCPUs (AMD EPYC)."]}